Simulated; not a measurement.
{"material": "amorphous SiO₂/largely crystalline HfO₂ with an oxide layer of 75% Lu and 25% Be", "family": "dipole layers between amorphous silica and largely crystalline hafnia", "design": {"dopant": "Lu", "codopant": "Be", "share": 25}, "added_cations_1e14_per_cm2": {"Be": 1.81, "Lu": 5.44}, "method": "Learned potentials made this structure. NEP89 quenched the two films, and PET-MAD relaxed them, and then, with every mass set to 25 u, melted the middle of the stack at 5000 K, held it at 3200 K for 4.5 ps, cooled it to 1400 K in 9 ps and then to 100 K, and relaxed it. r²SCAN at 500 eV (PAW, Γ point, dipole correction) then relaxed it for up to 12 steps, towards 0.12 eV/Å. Atoms tagged 0 stayed where the potentials put them, and those tagged 2 moved as one body. The undoped stacks' and crystalline oxides' values were calculated beforehand in the DFT code, with the same PAW files. A threshold shift is the vacuum step of a blank, which is the same stack with a layer of HfO₂, less this stack's.", "check_against_measurements": "This method missed its check: for six elements, differences between mean shifts were 0.32 V off, where 0.25 was allowed and predicting no change gives 0.44. That supports a large change's direction, and not its size. The other quantities are unchecked. No measured shift was compared for Be. No measured shift was compared for Lu.", "limits": "There is no silicon channel, gate metal or fixed charge, and the layer was put at the interface by hand. The potentials have no explicit long-range electrostatics. PET-MAD's energies favour large dipoles more than r²SCAN's do, so it probably exaggerates differences between layers. The slab's free faces can set its gap. The melt's height is fixed by an assumed volume for each oxide, which the added thickness mostly repeats.", "note": "This is one small glass. Its step scatters from glass to glass by 0.6 to 1.2 V, depending on the layer, so only the mean of many is a prediction. A state's shares are as the DFT code divides it among the atoms, and another division would give other shares.", "zero_of_the_shifts": "The blank only adds HfO₂ to HfO₂, which should shift nothing, yet its vacuum step lies 0.26 ± 0.05 V from that of the stack with no layer, for an unknown cause. So the zero of these shifts is unsure by about that much, and those from the blank were mostly more negative than the measured ones. This layer's mean shift is negative from the blank and positive from the stack with no layer, so the calculation doesn't show which way it moves a threshold.", "threshold_shift_of_all_cells_V": {"mean": -0.246, "standard_error": 0.077, "cells": 128, "mean_from_the_stack_with_no_layer": 0.019}, "r2SCAN": {"vacuum_step_hafnia_less_silica_eV": -0.564, "slab_gap_eV": 4.515, "highest_filled_state_shares": {"Si": 0.0, "O": 0.95, "Hf": 0.05, "Lu": 0.0, "Be": 0.0}, "lowest_empty_state_shares": {"Si": 0.06, "O": 0.5, "Hf": 0.39, "Lu": 0.04, "Be": 0.01}, "threshold_shift_V": -0.855, "largest_force_left_eV_per_angstrom": 0.099, "dopants": {"Be": {"effective_coordination_number": 2.99, "oxygen_bond_angstrom": 1.542, "share_of_its_oxygens_on_Si": 0.0, "share_of_its_oxygens_on_Hf": 0.83}, "Lu": {"effective_coordination_number": 4.82, "oxygen_bond_angstrom": 2.171, "share_of_its_oxygens_on_Si": 0.48, "share_of_its_oxygens_on_Hf": 0.6}}, "Si_O_Si_bridges": 41, "oxygens_on_one_Si": 14, "O_O_bonds": 0}, "structure_from_the_learned_potentials": {"cell_angstrom": [10.5, 10.5, 29.0], "elements": "Si O O Si Si Si Si O O Si Si O Si O O O O O O Si O O Si O O O O Si O Si O Si O O O O O O Si O O O Si O Si O Si Si O Si O Si Si O O Si O O O O O O O Si O Si O O O O O O O O O Hf Hf Hf O O O Hf O Hf O Hf O Hf Hf Hf O O O Hf O O Hf Hf O O Hf Hf O O O Hf O O Hf O O Hf O O O O O Hf Hf O O Hf O O Hf O O Hf Hf O O O O O O O O O O O Hf O O O O Lu Lu O Lu O O O Be O Be O Lu Lu O O O O Lu", "tags": "0001100000110101011101100110010111110111010011111000110111100100101010101212122222122221221121121121212111221112112121221122122221112112112111221111111111111111111", "positions_angstrom": [[0.76, 0.581, 6.051], [4.452, 4.374, 8.217], [8.65, 3.185, 6.94], [5.409, 4.67, 12.406], [8.447, 4.399, 10.315], [4.683, 7.5, 6.75], [5.706, 1.906, 6.144], [0.191, 9.733, 6.758], [2.17, 0.05, 5.398], [8.631, 1.666, 6.351], [7.198, 6.82, 10.995], [6.889, 4.288, 9.681], [9.533, 9.768, 7.9], [4.241, 4.906, 13.523], [4.379, 6.017, 6.138], [9.035, 3.189, 11.21], [1.183, 1.844, 6.976], [1.27, 0.91, 9.44], [1.433, 2.716, 11.143], [10.437, 2.58, 11.855], [5.341, 3.475, 5.879], [4.547, 8.528, 10.703], [8.625, 5.318, 15.676], [3.704, 10.429, 7.654], [3.813, 7.754, 8.106], [6.024, 0.038, 12.018], [8.427, 9.165, 14.116], [9.352, 4.511, 7.544], [2.787, 3.875, 6.24], [3.014, 8.104, 14.842], [4.206, 8.718, 5.76], [4.258, 4.275, 15.044], [9.928, 9.736, 9.492], [0.341, 7.46, 12.4], [3.749, 1.548, 9.717], [0.008, 3.138, 13.314], [7.197, 1.58, 5.601], [7.185, 8.467, 11.282], [5.231, 4.618, 9.629], [8.493, 5.833, 11.133], [8.646, 0.603, 7.593], [4.774, 3.957, 11.055], [1.56, 3.396, 7.188], [2.054, 3.38, 8.733], [3.795, 7.44, 9.747], [4.652, 2.655, 14.861], [1.718, 8.106, 11.907], [2.215, 2.176, 9.796], [2.389, 7.34, 10.582], [7.62, 7.162, 7.899], [9.89, 1.242, 5.358], [4.726, 0.668, 8.684], [5.827, 9.468, 10.871], [6.536, 3.732, 13.062], [8.622, 8.436, 7.896], [0.442, 0.012, 10.473], [7.041, 6.913, 9.373], [5.825, 10.236, 9.422], [7.44, 2.981, 18.537], [9.582, 4.357, 9.14], [0.354, 4.46, 6.909], [1.417, 9.608, 11.34], [4.675, 0.869, 5.424], [4.265, 4.461, 6.593], [10.036, 0.906, 11.575], [3.661, 10.243, 6.028], [4.663, 6.113, 9.864], [8.454, 5.859, 7.315], [2.643, 8.324, 13.249], [5.608, 1.663, 7.76], [2.835, 4.462, 15.808], [6.298, 7.531, 7.012], [4.958, 5.17, 19.996], [6.59, 1.565, 23.64], [0.134, 7.113, 17.827], [5.152, 1.564, 22.114], [5.967, 1.626, 18.236], [10.407, 5.06, 22.11], [6.264, 10.313, 21.827], [9.035, 5.058, 23.578], [3.738, 6.82, 21.635], [10.402, 1.564, 22.111], [7.946, 5.839, 17.062], [5.15, 8.566, 22.12], [3.736, 10.317, 21.632], [7.737, 10.313, 23.212], [8.996, 3.304, 21.627], [1.034, 8.972, 17.273], [7.74, 6.812, 23.212], [7.741, 3.309, 23.21], [4.659, 10.445, 18.013], [2.643, 8.306, 18.644], [3.779, 8.569, 23.592], [1.273, 5.737, 16.881], [7.897, 5.233, 19.63], [8.99, 6.814, 21.628], [3.211, 10.234, 19.383], [9.136, 10.196, 19.434], [1.338, 8.564, 23.639], [1.474, 10.462, 18.461], [2.487, 6.814, 23.217], [9.086, 3.516, 19.578], [6.273, 3.312, 21.819], [9.82, 1.593, 19.879], [10.248, 8.572, 20.036], [3.837, 6.766, 19.404], [1.024, 3.312, 21.819], [6.596, 5.06, 23.64], [2.631, 3.238, 17.838], [4.502, 7.573, 14.888], [8.02, 6.366, 14.571], [2.489, 3.312, 23.213], [5.61, 4.823, 15.817], [4.807, 8.618, 19.994], [1.016, 6.814, 21.826], [6.901, 8.906, 16.545], [1.014, 10.315, 21.826], [8.256, 10.354, 15.8], [2.485, 10.315, 23.216], [9.031, 8.564, 23.582], [0.638, 3.849, 17.354], [6.18, 8.891, 18.434], [3.78, 1.564, 23.588], [3.745, 3.31, 21.631], [9.228, 6.79, 19.445], [6.265, 6.815, 21.828], [1.344, 5.061, 23.639], [10.401, 8.565, 22.112], [5.156, 5.061, 22.115], [0.252, 9.176, 15.338], [2.662, 5.413, 18.369], [2.851, 9.438, 15.803], [8.987, 10.315, 21.625], [10.364, 5.047, 19.969], [4.944, 1.625, 20.08], [6.591, 8.563, 23.642], [2.275, 1.909, 16.48], [1.899, 7.16, 15.608], [1.338, 1.567, 23.641], [7.802, 8.202, 19.32], [6.808, 2.738, 14.769], [10.231, 5.583, 15.458], [3.784, 5.063, 23.584], [9.03, 1.559, 23.585], [6.092, 6.126, 11.97], [6.257, 4.877, 18.278], [3.313, 0.879, 15.09], [6.767, 1.275, 16.367], [8.061, 10.411, 12.492], [9.865, 1.048, 15.561], [2.583, 2.095, 19.446], [8.41, 3.725, 15.485], [0.455, 0.142, 14.878], [1.517, 0.972, 14.178], [3.757, 2.616, 20.234], [9.493, 9.786, 17.511], [6.253, 7.003, 15.722], [9.926, 7.531, 14.238], [5.355, 6.979, 17.952], [4.698, 3.196, 17.881], [7.692, 1.174, 14.038], [7.208, 0.157, 18.98], [0.469, 2.765, 15.297]]}, "structure_after_r2SCAN": {"cell_angstrom": [10.5, 10.5, 29.0], "elements": "Si O O Si Si Si Si O O Si Si O Si O O O O O O Si O O Si O O O O Si O Si O Si O O O O O O Si O O O Si O Si O Si Si O Si O Si Si O O Si O O O O O O O Si O Si O O O O O O O O O Hf Hf Hf O O O Hf O Hf O Hf O Hf Hf Hf O O O Hf O O Hf Hf O O Hf Hf O O O Hf O O Hf O O Hf O O O O O Hf Hf O O Hf O O Hf O O Hf Hf O O O O O O O O O O O Hf O O O O Lu Lu O Lu O O O Be O Be O Lu Lu O O O O Lu", "tags": "0001100000110101011101100110010111110111010011111000110111100100101010101212122222122221221121121121212111221112112121221122122221112112112111221111111111111111111", "positions_angstrom": [[0.76, 0.581, 6.051], [4.452, 4.374, 8.217], [8.65, 3.185, 6.94], [5.494, 4.588, 12.341], [8.474, 4.339, 10.327], [4.683, 7.5, 6.75], [5.706, 1.906, 6.144], [0.191, 9.733, 6.758], [2.17, 0.05, 5.398], [8.631, 1.666, 6.351], [7.229, 6.761, 10.986], [6.927, 4.237, 9.662], [9.533, 9.768, 7.9], [4.342, 4.766, 13.467], [4.379, 6.017, 6.138], [9.088, 3.099, 11.168], [1.183, 1.844, 6.976], [1.346, 0.872, 9.398], [1.488, 2.687, 11.122], [10.497, 2.522, 11.824], [5.341, 3.475, 5.879], [4.522, 8.506, 10.696], [8.889, 5.176, 15.499], [3.704, 10.429, 7.654], [3.813, 7.754, 8.106], [6.063, -0.036, 12.047], [8.683, 9.052, 13.945], [9.352, 4.511, 7.544], [2.787, 3.875, 6.24], [3.248, 7.935, 14.667], [4.206, 8.718, 5.76], [4.477, 4.114, 14.964], [9.957, 9.733, 9.483], [0.374, 7.348, 12.204], [3.785, 1.56, 9.717], [0.092, 3.084, 13.274], [7.197, 1.58, 5.601], [7.17, 8.409, 11.245], [5.281, 4.595, 9.598], [8.514, 5.766, 11.144], [8.646, 0.603, 7.593], [4.789, 3.934, 10.999], [1.56, 3.396, 7.188], [2.054, 3.38, 8.733], [3.844, 7.388, 9.717], [4.904, 2.52, 14.73], [1.778, 7.971, 11.78], [2.251, 2.167, 9.777], [2.425, 7.189, 10.475], [7.62, 7.162, 7.899], [9.89, 1.242, 5.358], [4.726, 0.668, 8.684], [5.81, 9.432, 10.878], [6.675, 3.654, 12.894], [8.622, 8.436, 7.896], [0.546, -0.043, 10.431], [7.107, 6.87, 9.37], [5.811, 10.222, 9.433], [7.819, 2.819, 18.29], [9.582, 4.357, 9.14], [0.354, 4.46, 6.909], [1.523, 9.496, 11.233], [4.675, 0.869, 5.424], [4.265, 4.461, 6.593], [10.165, 0.842, 11.544], [3.661, 10.243, 6.028], [4.794, 6.122, 9.809], [8.454, 5.859, 7.315], [2.716, 8.101, 13.112], [5.608, 1.663, 7.76], [3.048, 4.272, 15.721], [6.298, 7.531, 7.012], [5.336, 5.039, 19.76], [7.0, 1.421, 23.394], [0.416, 6.965, 17.631], [5.562, 1.42, 21.868], [6.319, 1.492, 18.018], [10.817, 4.916, 21.864], [6.674, 10.169, 21.581], [9.444, 4.914, 23.332], [4.148, 6.676, 21.388], [10.812, 1.42, 21.865], [8.229, 5.75, 16.866], [5.559, 8.422, 21.874], [4.146, 10.173, 21.386], [8.147, 10.169, 22.966], [9.406, 3.16, 21.38], [1.35, 8.806, 17.068], [8.15, 6.668, 22.966], [8.15, 3.165, 22.964], [4.999, 10.299, 17.8], [2.965, 8.136, 18.443], [4.188, 8.425, 23.346], [1.537, 5.553, 16.776], [8.288, 5.048, 19.396], [9.4, 6.67, 21.381], [3.552, 10.072, 19.163], [9.486, 10.052, 19.211], [1.748, 8.42, 23.393], [1.826, 10.305, 18.211], [2.897, 6.67, 22.97], [9.53, 3.368, 19.274], [6.683, 3.168, 21.573], [10.202, 1.44, 19.628], [10.619, 8.441, 19.787], [4.172, 6.612, 19.182], [1.433, 3.168, 21.573], [7.005, 4.916, 23.394], [2.914, 3.053, 17.724], [4.759, 7.462, 14.606], [8.28, 6.214, 14.384], [2.899, 3.168, 22.967], [5.836, 4.7, 15.677], [5.152, 8.466, 19.759], [1.426, 6.67, 21.58], [7.19, 8.765, 16.323], [1.424, 10.171, 21.58], [8.527, 10.231, 15.629], [2.895, 10.171, 22.97], [9.44, 8.42, 23.336], [0.847, 3.648, 17.312], [6.521, 8.749, 18.231], [4.19, 1.42, 23.342], [4.155, 3.166, 21.384], [9.553, 6.65, 19.243], [6.675, 6.671, 21.582], [1.753, 4.917, 23.393], [10.811, 8.421, 21.866], [5.566, 4.917, 21.869], [0.571, 9.055, 15.105], [2.953, 5.225, 18.228], [3.127, 9.288, 15.6], [9.396, 10.171, 21.379], [10.753, 4.932, 19.74], [5.379, 1.484, 19.852], [7.0, 8.419, 23.396], [2.569, 1.76, 16.333], [2.207, 7.0, 15.541], [1.747, 1.423, 23.394], [8.136, 8.071, 19.132], [7.05, 2.608, 14.567], [10.508, 5.389, 15.313], [4.194, 4.919, 23.338], [9.44, 1.415, 23.339], [6.121, 6.076, 11.952], [6.613, 4.717, 18.072], [3.579, 0.739, 14.905], [7.03, 1.135, 16.118], [8.201, 10.248, 12.326], [10.136, 0.922, 15.406], [2.986, 1.862, 19.295], [8.606, 3.595, 15.34], [0.707, 0.032, 14.683], [1.769, 0.896, 14.007], [4.194, 2.464, 19.994], [9.809, 9.606, 17.282], [6.492, 6.878, 15.531], [10.156, 7.399, 14.116], [5.666, 6.838, 17.713], [4.984, 3.047, 17.733], [7.986, 1.093, 13.81], [7.569, 0.016, 18.703], [0.742, 2.642, 15.194]]}, "run_times": ["melt and quench of 2 cells with the learned potential PET-MAD, 64 runs (163 atoms): 2,660 to 5,688 s each on 4 vCPUs (AMD EPYC, Intel Xeon).", "r²SCAN relaxation, 128 runs (163 atoms): 134 to 571 s each on 16 vCPUs (AMD EPYC, Intel Xeon).", "HSE06 single point, 4 runs (163 atoms): 427 to 854 s each on 16 vCPUs (AMD EPYC, Intel Xeon)."]}